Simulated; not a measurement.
{"material": "amorphous SiO₂/largely crystalline HfO₂ with an oxide layer of 75% Zr and 25% Dy", "family": "dipole layers between amorphous silica and largely crystalline hafnia", "design": {"dopant": "Dy", "codopant": "Zr", "share": 75}, "added_cations_1e14_per_cm2": {"Dy": 1.81, "Zr": 5.44}, "method": "Learned potentials made this structure. NEP89 quenched the two films, and PET-MAD relaxed them, and then, with every mass set to 25 u, melted the middle of the stack at 5000 K, held it at 3200 K for 4.5 ps, cooled it to 1400 K in 9 ps and then to 100 K, and relaxed it. r²SCAN in our DFT code at 500 eV (PAW, Γ point, dipole correction) then relaxed it for up to 12 steps, towards 0.12 eV/Å. Atoms tagged 0 stayed where the potentials put them, and those tagged 2 moved as one body. The undoped stacks' and crystalline oxides' values were calculated beforehand in our DFT code, with the same PAW files. A threshold shift is the vacuum step of a blank, which is the same stack with a layer of HfO₂, less this stack's. The learned potential is poor for open 4f shells, so it melted Y in place of Dy, and only the DFT relaxation tells the two apart. There Dy is trivalent, with its 4f electrons held in the core, so their levels are left out of the gap.", "check_against_measurements": "This method missed its check: for six elements, differences between mean shifts were 0.32 V off, where 0.25 was allowed and predicting no change gives 0.44. That supports a large change's direction, and not its size. The other quantities are unchecked. Measured with Dy alone, in other stacks: about −0.25 V from a 1 nm cap, of which an unknown share reached the interface (Van Elshocht et al., Journal of Vacuum Science and Technology B 27, 209, 2009). No measured shift was compared for Zr.", "limits": "There is no silicon channel, gate metal or fixed charge, and the layer was put at the interface by hand. The potentials have no explicit long-range electrostatics. PET-MAD's energies favour large dipoles more than r²SCAN's do, so it probably exaggerates differences between layers. The slab's free faces can set its gap. The melt's height is fixed by an assumed volume for each oxide, which the added thickness mostly repeats.", "note": "This is one small glass. Its step scatters from glass to glass by 0.6 to 1.2 V, depending on the layer, so only the mean of many is a prediction. A state's shares are as our DFT code divides it among the atoms, and another division would give other shares.", "caution": "Some of these results are doubtful; see the notes after them.", "zero_of_the_shifts": "The blank only adds HfO₂ to HfO₂, which should shift nothing, yet its vacuum step lies 0.26 ± 0.05 V from that of the stack with no layer, for an unknown cause. So the zero of these shifts is unsure by about that much, and those from the blank were mostly more negative than the measured ones. This layer's mean shift is negative from the blank and positive from the stack with no layer, so the calculation doesn't show which way it moves a threshold.", "threshold_shift_of_all_cells_V": {"mean": -0.199, "standard_error": 0.063, "cells": 128, "mean_from_the_stack_with_no_layer": 0.065}, "r2SCAN": {"vacuum_step_hafnia_less_silica_eV": -1.577, "slab_gap_eV": 3.997, "highest_filled_state_shares": {"O": 0.96, "Si": 0.03, "Hf": 0.0, "Zr": 0.0, "Dy": 0.01}, "lowest_empty_state_shares": {"O": 0.38, "Si": 0.01, "Hf": 0.39, "Zr": 0.21, "Dy": 0.02}, "threshold_shift_V": 0.182, "largest_force_left_eV_per_angstrom": 0.092, "dopants": {"Dy": {"effective_coordination_number": 4.56, "oxygen_bond_angstrom": 2.241, "share_of_its_oxygens_on_Si": 0.44, "share_of_its_oxygens_on_Hf": 0.44}, "Zr": {"effective_coordination_number": 5.15, "oxygen_bond_angstrom": 2.079, "share_of_its_oxygens_on_Si": 0.44, "share_of_its_oxygens_on_Hf": 0.52}}, "Si_O_Si_bridges": 40, "oxygens_on_one_Si": 16, "O_O_bonds": 0}, "structure_from_the_learned_potentials": {"cell_angstrom": [10.5, 10.5, 29.0], "elements": "O O Si O Si O O O O O Si Si O O O O O O O Si O O Si O O O O O Si O O O O Si O Si O Si O O Si O O O Si O O O Si O Si Si Si Si Si O O O O O O O O O Si Si Si Si O Si O Si O O O Hf O O O O O O O Hf Hf O O O O O Hf Hf O O O O O O Hf Hf O O Hf O Hf O O Hf Hf O Hf Hf O O Hf O Hf O O Hf O O O O O O Hf O Hf O O Hf O O O Hf O Hf Hf O O Hf Hf O O O Zr O O Dy O O Zr O O Zr O O O Zr O O Dy Zr Zr O O", "tags": "11101100100001111100010011001010101110101001101101000000001100000111111121221212111222211121221111211111122112211222122221212222112211121122211211111111111111111111111", "positions_angstrom": [[0.617, 0.169, 16.146], [10.125, 4.561, 9.415], [2.408, 0.368, 9.446], [2.556, 7.418, 8.71], [0.693, 2.234, 11.053], [7.581, 8.764, 13.803], [2.048, 0.667, 7.883], [3.734, 3.728, 5.95], [1.482, 9.61, 9.802], [0.396, 8.59, 7.666], [4.088, 7.032, 8.36], [5.14, 9.681, 6.831], [4.251, 5.845, 7.272], [4.766, 8.531, 14.487], [4.072, 8.287, 11.481], [0.028, 5.124, 15.703], [0.484, 7.395, 10.224], [0.067, 6.012, 12.648], [7.866, 5.01, 7.561], [4.957, 4.532, 6.634], [5.914, 10.472, 8.032], [8.283, 10.472, 9.271], [1.022, 4.642, 8.523], [4.654, 8.32, 7.57], [7.182, 1.87, 10.815], [6.201, 9.208, 10.254], [7.579, 8.41, 7.861], [7.849, 2.363, 8.3], [9.167, 8.989, 13.852], [9.134, 9.117, 5.789], [9.83, 1.98, 10.164], [1.551, 3.405, 7.612], [7.364, 4.46, 9.893], [1.189, 8.236, 9.014], [7.445, 4.407, 16.273], [10.106, 7.15, 11.574], [5.708, 6.295, 12.289], [7.139, 3.821, 8.38], [1.378, 3.675, 11.558], [9.204, 5.132, 5.418], [2.789, 4.397, 11.006], [6.347, 9.361, 5.755], [3.873, 10.435, 6.158], [2.293, 4.835, 9.491], [6.897, 3.255, 15.212], [7.524, 7.031, 5.674], [3.11, 5.862, 11.693], [1.939, 1.69, 10.193], [2.306, 0.413, 6.3], [3.908, 0.013, 9.982], [7.704, 5.474, 6.012], [7.001, 9.549, 8.856], [0.225, 5.644, 5.805], [2.143, 3.384, 6.07], [7.676, 8.526, 6.236], [5.615, 3.677, 7.851], [6.231, 4.824, 5.606], [2.024, 1.841, 5.566], [4.838, 6.566, 9.722], [0.516, 1.44, 12.426], [0.423, 7.21, 5.349], [0.58, 5.734, 7.399], [1.295, 9.807, 5.634], [1.266, 4.502, 5.241], [0.193, 8.676, 6.074], [4.445, 6.715, 11.322], [8.897, 4.93, 10.419], [8.304, 1.544, 9.707], [8.926, 4.061, 11.781], [4.825, 9.66, 11.035], [4.999, 10.397, 12.506], [4.262, 10.011, 13.951], [9.087, 6.817, 21.925], [2.762, 1.297, 17.914], [7.337, 9.57, 23.698], [5.59, 8.281, 23.319], [7.292, 0.715, 20.118], [2.092, 4.298, 21.735], [3.759, 5.962, 20.16], [3.841, 1.887, 23.757], [7.244, 5.905, 20.085], [1.647, 3.743, 18.652], [0.348, 6.618, 20.075], [9.094, 3.039, 23.323], [0.339, 0.454, 22.224], [5.595, 4.289, 21.738], [0.343, 1.888, 23.752], [5.378, 5.937, 18.198], [0.324, 1.148, 20.039], [3.9, 3.144, 19.94], [9.088, 8.282, 23.317], [8.98, 1.526, 19.267], [3.834, 9.572, 23.693], [7.338, 7.13, 23.745], [10.242, 2.697, 14.893], [5.076, 6.092, 15.217], [3.044, 4.109, 16.608], [7.218, 7.562, 16.209], [7.339, 5.698, 22.218], [2.148, 2.11, 19.686], [9.733, 7.883, 17.753], [7.57, 3.531, 13.774], [5.567, 7.27, 19.739], [2.652, 10.168, 13.71], [2.217, 7.355, 19.681], [3.836, 7.132, 23.744], [3.839, 4.327, 23.69], [1.008, 3.56, 16.51], [0.736, 8.803, 16.687], [0.335, 9.573, 23.689], [3.838, 5.701, 22.218], [6.973, 4.629, 18.211], [5.274, 3.306, 17.893], [7.343, 1.885, 23.759], [3.84, 0.454, 22.231], [0.341, 4.328, 23.686], [3.625, 4.604, 18.495], [5.593, 9.54, 21.74], [2.09, 6.82, 21.921], [5.594, 3.036, 23.325], [2.092, 1.568, 21.936], [2.2, 8.011, 15.706], [5.589, 6.814, 21.928], [1.846, 9.011, 18.448], [2.087, 9.544, 21.735], [9.091, 4.293, 21.735], [2.092, 3.039, 23.321], [5.592, 1.564, 21.943], [3.69, 10.014, 18.504], [4.804, 8.61, 17.468], [9.09, 1.568, 21.939], [7.341, 0.451, 22.232], [2.213, 2.245, 15.263], [3.95, 8.487, 19.904], [5.306, 3.208, 14.994], [2.088, 8.284, 23.314], [5.425, 0.617, 18.054], [5.631, 1.929, 19.577], [0.338, 5.703, 22.213], [7.344, 4.326, 23.693], [9.083, 9.543, 21.738], [9.272, 1.282, 16.021], [8.96, 7.057, 19.477], [0.34, 7.132, 23.74], [4.553, 0.522, 15.205], [3.839, 0.676, 20.15], [1.166, 0.866, 14.15], [8.765, 5.619, 18.104], [8.27, 6.035, 14.243], [6.893, 9.444, 17.326], [2.699, 6.461, 17.945], [9.966, 2.5, 17.552], [4.075, 2.224, 16.192], [7.492, 3.008, 19.241], [8.77, 6.489, 10.843], [3.918, 7.226, 16.255], [4.186, 3.6, 11.178], [9.533, 0.046, 14.233], [7.38, 1.81, 15.821], [6.369, 7.129, 14.094], [7.224, 8.296, 19.174], [8.681, 0.24, 17.745], [6.304, 3.498, 11.801], [9.55, 4.572, 13.639], [8.905, 6.506, 16.17], [9.851, 8.169, 15.162], [9.837, 8.514, 12.435]]}, "structure_after_r2SCAN": {"cell_angstrom": [10.5, 10.5, 29.0], "elements": "O O Si O Si O O O O O Si Si O O O O O O O Si O O Si O O O O O Si O O O O Si O Si O Si O O Si O O O Si O O O Si O Si Si Si Si Si O O O O O O O O O Si Si Si Si O Si O Si O O O Hf O O O O O O O Hf Hf O O O O O Hf Hf O O O O O O Hf Hf O O Hf O Hf O O Hf Hf O Hf Hf O O Hf O Hf O O Hf O O O O O O Hf O Hf O O Hf O O O Hf O Hf Hf O O Hf Hf O O O Zr O O Dy O O Zr O O Zr O O O Zr O O Dy Zr Zr O O", "tags": "11101100100001111100010011001010101110101001101101000000001100000111111121221212111222211121221111211111122112211222122221212222112211121122211211111111111111111111111", "positions_angstrom": [[0.379, 0.137, 15.938], [10.108, 4.538, 9.373], [2.396, 0.349, 9.439], [2.556, 7.418, 8.71], [0.654, 2.217, 10.983], [7.358, 8.731, 13.601], [2.048, 0.667, 7.883], [3.734, 3.728, 5.95], [1.46, 9.605, 9.818], [0.396, 8.59, 7.666], [4.088, 7.032, 8.36], [5.14, 9.681, 6.831], [4.251, 5.845, 7.272], [4.628, 8.499, 14.411], [4.121, 8.216, 11.499], [-0.202, 5.102, 15.559], [0.467, 7.364, 10.185], [-0.024, 6.014, 12.597], [7.866, 5.01, 7.561], [4.957, 4.532, 6.634], [5.914, 10.472, 8.032], [8.282, 10.458, 9.271], [1.022, 4.642, 8.523], [4.654, 8.32, 7.57], [7.17, 1.855, 10.783], [6.198, 9.174, 10.238], [7.579, 8.41, 7.861], [7.849, 2.363, 8.3], [8.938, 8.971, 13.649], [9.134, 9.117, 5.789], [9.834, 1.974, 10.052], [1.551, 3.405, 7.612], [7.32, 4.461, 9.877], [1.189, 8.236, 9.014], [7.162, 4.357, 16.054], [10.041, 7.129, 11.495], [5.675, 6.102, 12.17], [7.139, 3.821, 8.38], [1.313, 3.648, 11.538], [9.204, 5.132, 5.418], [2.72, 4.374, 11.008], [6.347, 9.361, 5.755], [3.873, 10.435, 6.158], [2.267, 4.848, 9.502], [6.667, 3.202, 14.99], [7.524, 7.031, 5.674], [3.053, 5.838, 11.692], [1.951, 1.673, 10.201], [2.306, 0.413, 6.3], [3.891, -0.059, 9.949], [7.704, 5.474, 6.012], [7.001, 9.549, 8.856], [0.225, 5.644, 5.805], [2.143, 3.384, 6.07], [7.676, 8.526, 6.236], [5.615, 3.677, 7.851], [6.231, 4.824, 5.606], [2.024, 1.841, 5.566], [4.824, 6.518, 9.7], [0.376, 1.388, 12.31], [0.423, 7.21, 5.349], [0.58, 5.734, 7.399], [1.295, 9.807, 5.634], [1.266, 4.502, 5.241], [0.193, 8.676, 6.074], [4.409, 6.634, 11.28], [8.874, 4.912, 10.351], [8.294, 1.532, 9.683], [8.933, 4.002, 11.675], [4.817, 9.609, 11.002], [4.949, 10.378, 12.453], [4.131, 9.96, 13.831], [8.727, 6.793, 21.593], [2.435, 1.275, 17.619], [6.977, 9.546, 23.367], [5.23, 8.257, 22.987], [6.94, 0.682, 19.794], [1.731, 4.273, 21.403], [3.424, 5.952, 19.837], [3.481, 1.863, 23.426], [6.853, 5.92, 19.758], [1.326, 3.725, 18.373], [0.001, 6.569, 19.789], [8.733, 3.014, 22.991], [-0.021, 0.429, 21.893], [5.235, 4.265, 21.406], [-0.017, 1.863, 23.42], [5.017, 5.903, 17.847], [-0.012, 1.098, 19.736], [3.553, 3.105, 19.656], [8.728, 8.258, 22.986], [8.656, 1.482, 18.956], [3.474, 9.547, 23.361], [6.978, 7.105, 23.414], [10.038, 2.677, 14.691], [4.795, 6.019, 14.939], [2.775, 4.095, 16.334], [6.959, 7.48, 15.997], [6.979, 5.674, 21.887], [1.807, 2.067, 19.383], [9.483, 7.835, 17.527], [7.424, 3.493, 13.604], [5.207, 7.316, 19.338], [2.541, 10.097, 13.494], [1.858, 7.334, 19.392], [3.476, 7.107, 23.413], [3.479, 4.302, 23.359], [0.768, 3.501, 16.286], [0.476, 8.772, 16.456], [-0.026, 9.548, 23.358], [3.477, 5.676, 21.887], [6.652, 4.624, 17.962], [4.959, 3.28, 17.639], [6.983, 1.861, 23.428], [3.48, 0.429, 21.899], [-0.019, 4.304, 23.354], [3.295, 4.579, 18.237], [5.233, 9.516, 21.408], [1.73, 6.796, 21.589], [5.233, 3.011, 22.994], [1.732, 1.543, 21.605], [2.023, 8.105, 15.514], [5.229, 6.789, 21.597], [1.505, 9.024, 18.228], [1.726, 9.519, 21.403], [8.731, 4.268, 21.404], [1.732, 3.015, 22.989], [5.232, 1.54, 21.612], [3.358, 9.974, 18.222], [4.56, 8.488, 17.356], [8.73, 1.544, 21.607], [6.98, 0.426, 21.9], [2.018, 2.177, 15.025], [3.575, 8.476, 19.656], [5.083, 3.148, 14.72], [1.728, 8.259, 22.982], [5.088, 0.593, 17.764], [5.307, 1.902, 19.29], [-0.022, 5.678, 21.881], [6.984, 4.302, 23.362], [8.723, 9.519, 21.407], [9.026, 1.246, 15.749], [8.615, 7.059, 19.214], [-0.021, 7.108, 23.409], [4.371, 0.45, 15.106], [3.484, 0.642, 19.835], [1.035, 0.746, 13.983], [8.455, 5.59, 17.878], [8.088, 5.995, 14.065], [6.559, 9.464, 16.967], [2.339, 6.444, 17.656], [9.68, 2.446, 17.313], [3.855, 2.211, 15.97], [7.169, 2.976, 18.942], [8.72, 6.467, 10.752], [3.682, 7.145, 16.027], [4.097, 3.561, 11.143], [9.297, 0.025, 14.019], [7.121, 1.752, 15.596], [6.212, 7.049, 13.955], [6.913, 8.302, 18.83], [8.388, 0.177, 17.444], [6.196, 3.487, 11.702], [9.416, 4.532, 13.516], [8.693, 6.472, 15.988], [9.609, 8.149, 14.958], [9.694, 8.515, 12.282]]}, "notes_on_the_results": {"known_limit": "Where our DFT code holds a lanthanide's 4f shell in the core, it uses pslibrary's PAW files with an added f projector. That projector was set by agreement with VASP, so a repeat in VASP isn't wholly independent. "}, "run_times": ["melt and quench of 2 cells with the learned potential PET-MAD, 64 runs (167 atoms): 2,020 to 5,222 s each on 4 vCPUs (AMD EPYC, Intel Xeon).", "r²SCAN relaxation in our DFT code, 128 runs (167 atoms): 122 to 805 s each on 16 vCPUs (AMD EPYC, Intel Xeon).", "HSE06 single point in our DFT code, 4 runs (167 atoms): 458 to 646 s each on 16 vCPUs (AMD EPYC)."]}